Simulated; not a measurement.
{"material": "amorphous SiO₂/largely crystalline HfO₂ with an oxide layer of 50% Nd and 50% Sc", "family": "dipole layers between amorphous silica and largely crystalline hafnia", "design": {"dopant": "Sc", "codopant": "Nd", "share": 50}, "added_cations_1e14_per_cm2": {"Nd": 3.63, "Sc": 3.63}, "method": "Learned potentials made this structure. NEP89 quenched the two films, and PET-MAD relaxed them, and then, with every mass set to 25 u, melted the middle of the stack at 5000 K, held it at 3200 K for 4.5 ps, cooled it to 1400 K in 9 ps and then to 100 K, and relaxed it. r²SCAN in our DFT code at 500 eV (PAW, Γ point, dipole correction) then relaxed it for up to 12 steps, towards 0.12 eV/Å. Atoms tagged 0 stayed where the potentials put them, and those tagged 2 moved as one body. The undoped stacks' and crystalline oxides' values were calculated beforehand in our DFT code, with the same PAW files. A threshold shift is the vacuum step of a blank, which is the same stack with a layer of HfO₂, less this stack's. The learned potential is poor for open 4f shells, so it melted La in place of Nd, and only the DFT relaxation tells the two apart. There Nd is trivalent, with its 4f electrons held in the core, so their levels are left out of the gap.", "check_against_measurements": "This method missed its check: for six elements, differences between mean shifts were 0.32 V off, where 0.25 was allowed and predicting no change gives 0.44. That supports a large change's direction, and not its size. The other quantities are unchecked. No measured shift was compared for Nd. Measured with Sc alone, in other stacks: −0.05 V for a whole film of its oxide, with fixed charge taken out (Adachi et al., ECS Transactions 11(4), 157, 2007).", "limits": "There is no silicon channel, gate metal or fixed charge, and the layer was put at the interface by hand. The potentials have no explicit long-range electrostatics. PET-MAD's energies favour large dipoles more than r²SCAN's do, so it probably exaggerates differences between layers. The slab's free faces can set its gap. The melt's height is fixed by an assumed volume for each oxide, which the added thickness mostly repeats.", "note": "This is one small glass. Its step scatters from glass to glass by 0.6 to 1.2 V, depending on the layer, so only the mean of many is a prediction. A state's shares are as our DFT code divides it among the atoms, and another division would give other shares.", "caution": "Some of these results are doubtful; see the notes after them.", "zero_of_the_shifts": "The blank only adds HfO₂ to HfO₂, which should shift nothing, yet its vacuum step lies 0.26 ± 0.05 V from that of the stack with no layer, for an unknown cause. So the zero of these shifts is unsure by about that much, and those from the blank were mostly more negative than the measured ones.", "threshold_shift_of_all_cells_V": {"mean": -0.433, "standard_error": 0.063, "cells": 128, "mean_from_the_stack_with_no_layer": -0.168}, "r2SCAN": {"vacuum_step_hafnia_less_silica_eV": -0.767, "slab_gap_eV": 4.153, "highest_filled_state_shares": {"O": 0.94, "Si": 0.0, "Hf": 0.05, "Nd": 0.01, "Sc": 0.0}, "lowest_empty_state_shares": {"O": 0.4, "Si": 0.0, "Hf": 0.59, "Nd": 0.0, "Sc": 0.01}, "threshold_shift_V": -0.572, "largest_force_left_eV_per_angstrom": 0.096, "dopants": {"Nd": {"effective_coordination_number": 5.18, "oxygen_bond_angstrom": 2.361, "share_of_its_oxygens_on_Si": 0.53, "share_of_its_oxygens_on_Hf": 0.47}, "Sc": {"effective_coordination_number": 4.53, "oxygen_bond_angstrom": 2.038, "share_of_its_oxygens_on_Si": 0.4, "share_of_its_oxygens_on_Hf": 0.53}}, "Si_O_Si_bridges": 42, "oxygens_on_one_Si": 12, "O_O_bonds": 0}, "structure_from_the_learned_potentials": {"cell_angstrom": [10.5, 10.5, 29.0], "elements": "O Si O O O O Si O O O Si O O O Si O O Si O Si O Si O O O Si O Si Si O Si Si O O O O Si O O O O O Si O O O O O Si Si Si Si O O O O O O O O Si O O Si Si Si O O Si O Si O Hf O O O Hf Hf Hf O O O Hf Hf O O O Hf Hf O O Hf O O O O Hf O O Hf Hf Hf O O O O O O Hf O Hf O O O O O Hf O Hf Hf O Hf O Hf O O O O O O Hf O Hf O O O O O Hf Hf O O O O Nd O O Nd Nd O O O Sc O O Nd O O Sc O O Sc O Sc", "tags": "10101111011001011011101010001011110111000010000100101010010000010110110022222221112212211212111112211222112221112121212121212121221122121211121111111111111111111111", "positions_angstrom": [[6.069, 9.231, 13.373], [9.276, 6.598, 8.796], [1.243, 10.047, 10.05], [2.996, 5.014, 5.079], [6.73, 1.519, 13.709], [7.82, 8.15, 11.814], [7.093, 2.587, 12.583], [6.838, 5.769, 12.009], [1.563, 6.036, 6.81], [8.701, 6.234, 10.228], [0.175, 10.471, 11.238], [9.256, 2.443, 7.363], [2.486, 1.594, 8.803], [0.281, 9.323, 12.391], [8.118, 1.306, 7.252], [9.236, 0.188, 10.503], [9.299, 5.99, 12.712], [5.619, 5.34, 8.35], [3.224, 0.731, 11.215], [2.67, 0.301, 9.753], [6.236, 7.978, 18.223], [3.418, 9.474, 7.333], [0.041, 4.276, 14.101], [8.483, 7.932, 8.277], [5.113, 8.101, 11.178], [4.455, 5.193, 5.782], [5.246, 6.572, 5.419], [1.819, 4.564, 6.146], [6.35, 8.902, 11.754], [4.248, 5.209, 7.44], [2.288, 1.893, 11.989], [1.119, 4.062, 10.199], [8.348, 3.515, 13.093], [7.582, 2.113, 11.116], [0.328, 7.123, 8.742], [1.849, 5.466, 10.106], [1.212, 8.558, 13.506], [10.343, 4.028, 11.282], [0.644, 3.569, 8.65], [4.739, 2.2, 7.496], [10.146, 8.079, 6.368], [4.772, 8.794, 6.757], [8.178, 6.598, 11.71], [6.522, 4.073, 7.831], [7.016, 1.912, 6.218], [3.622, 9.763, 8.936], [6.17, 6.789, 7.878], [6.648, 10.221, 10.828], [5.922, 2.996, 6.74], [5.887, 7.631, 6.504], [7.711, 0.785, 10.225], [8.675, 8.676, 6.852], [0.743, 1.299, 11.979], [8.685, 10.321, 6.901], [2.218, 3.117, 10.944], [0.257, 4.085, 6.043], [2.465, 3.141, 6.667], [5.762, 3.514, 12.249], [2.119, 8.528, 7.186], [7.323, 1.287, 8.667], [10.026, 3.853, 7.497], [3.101, 0.407, 6.6], [5.366, 3.873, 5.48], [5.506, 4.986, 11.566], [0.922, 7.451, 7.249], [6.362, 8.434, 14.82], [4.224, 5.538, 12.345], [9.201, 5.213, 7.897], [9.681, 4.374, 12.724], [5.307, 5.19, 9.938], [3.167, 1.871, 7.348], [7.318, 8.254, 6.014], [9.62, 2.576, 22.392], [8.266, 9.58, 23.852], [3.015, 6.076, 23.862], [8.265, 6.076, 23.854], [9.633, 6.075, 22.385], [6.964, 4.324, 23.491], [9.633, 9.577, 22.383], [9.439, 6.053, 20.255], [10.311, 2.481, 16.549], [3.66, 7.278, 17.882], [1.718, 7.826, 23.492], [6.97, 7.827, 23.483], [1.301, 4.32, 18.286], [8.207, 0.84, 21.902], [5.816, 2.578, 23.92], [0.209, 2.512, 18.579], [7.769, 7.965, 19.705], [2.957, 4.319, 21.911], [5.076, 7.467, 15.102], [1.711, 0.828, 23.499], [1.693, 2.559, 19.977], [4.416, 1.187, 18.277], [6.887, 5.998, 19.663], [9.285, 4.371, 18.248], [5.502, 9.917, 17.826], [0.563, 2.576, 23.921], [5.486, 4.324, 22.107], [5.713, 2.903, 17.455], [2.833, 4.253, 19.776], [4.381, 6.077, 22.389], [0.237, 4.324, 22.109], [5.825, 6.082, 23.912], [2.754, 6.018, 15.351], [1.163, 8.035, 18.578], [2.97, 7.828, 21.907], [5.485, 0.83, 22.107], [4.369, 2.578, 22.398], [9.746, 9.652, 16.549], [3.073, 1.007, 19.742], [4.199, 6.137, 20.211], [5.826, 9.575, 23.913], [6.848, 2.884, 19.396], [5.496, 7.828, 22.095], [7.718, 7.593, 14.892], [6.964, 0.829, 23.49], [9.365, 2.636, 20.26], [4.38, 9.578, 22.391], [10.387, 9.639, 18.44], [3.007, 2.579, 23.88], [2.85, 7.673, 19.728], [8.208, 4.317, 21.903], [8.098, 4.397, 19.861], [0.574, 6.08, 23.916], [1.331, 0.537, 18.618], [3.014, 9.579, 23.863], [4.125, 2.619, 20.403], [0.237, 0.831, 22.108], [2.956, 0.84, 21.912], [5.286, 6.111, 18.328], [4.292, 4.212, 18.378], [1.712, 4.324, 23.498], [8.257, 2.578, 23.871], [3.772, 9.537, 20.041], [0.248, 7.827, 22.099], [6.489, 9.698, 15.88], [8.22, 7.829, 21.898], [7.793, 1.072, 19.718], [0.186, 6.046, 18.612], [9.352, 9.465, 20.196], [0.573, 9.574, 23.914], [3.995, 9.75, 16.488], [9.08, 7.686, 18.192], [4.41, 0.715, 14.465], [1.687, 7.127, 12.854], [6.782, 9.829, 19.739], [8.341, 0.977, 15.888], [3.046, 7.095, 10.961], [10.297, 5.99, 16.388], [4.761, 2.653, 15.734], [7.585, 3.099, 16.34], [9.268, 7.779, 16.067], [0.289, 7.962, 14.717], [5.934, 5.05, 16.773], [4.662, 4.89, 14.776], [9.243, 0.941, 18.393], [2.954, 2.142, 13.403], [9.324, 4.078, 16.169], [6.792, 0.974, 17.682], [1.667, 6.029, 20.037], [0.978, 6.007, 14.587], [2.505, 9.266, 14.183], [3.31, 8.021, 15.868]]}, "structure_after_r2SCAN": {"cell_angstrom": [10.5, 10.5, 29.0], "elements": "O Si O O O O Si O O O Si O O O Si O O Si O Si O Si O O O Si O Si Si O Si Si O O O O Si O O O O O Si O O O O O Si Si Si Si O O O O O O O O Si O O Si Si Si O O Si O Si O Hf O O O Hf Hf Hf O O O Hf Hf O O O Hf Hf O O Hf O O O O Hf O O Hf Hf Hf O O O O O O Hf O Hf O O O O O Hf O Hf Hf O Hf O Hf O O O O O O Hf O Hf O O O O O Hf Hf O O O O Nd O O Nd Nd O O O Sc O O Nd O O Sc O O Sc O Sc", "tags": "10101111011001011011101010001011110111000010000100101010010000010110110022222221112212211212111112211222112221112121212121212121221122121211121111111111111111111111", "positions_angstrom": [[5.888, 9.418, 13.128], [9.276, 6.598, 8.796], [1.24, 10.051, 10.031], [2.996, 5.014, 5.079], [6.813, 1.65, 13.56], [7.77, 8.316, 11.659], [7.147, 2.769, 12.481], [6.782, 5.95, 12.034], [1.563, 6.036, 6.81], [8.615, 6.264, 10.2], [0.122, 10.597, 11.12], [9.256, 2.443, 7.363], [2.486, 1.594, 8.803], [0.111, 9.556, 12.356], [8.118, 1.306, 7.252], [9.198, 0.264, 10.38], [9.286, 6.195, 12.643], [5.619, 5.34, 8.35], [3.196, 0.815, 11.19], [2.67, 0.309, 9.748], [6.077, 8.334, 17.828], [3.418, 9.474, 7.333], [0.164, 4.466, 13.851], [8.483, 7.932, 8.277], [5.138, 8.148, 10.91], [4.455, 5.193, 5.782], [5.246, 6.572, 5.419], [1.819, 4.564, 6.146], [6.276, 9.02, 11.569], [4.248, 5.209, 7.44], [2.237, 2.021, 11.883], [1.217, 4.199, 10.087], [8.401, 3.721, 12.964], [7.638, 2.262, 11.031], [0.328, 7.123, 8.742], [2.026, 5.543, 9.867], [1.245, 8.817, 13.267], [10.411, 4.295, 11.119], [0.644, 3.569, 8.65], [4.739, 2.2, 7.496], [10.146, 8.079, 6.368], [4.772, 8.794, 6.757], [8.117, 6.759, 11.657], [6.522, 4.073, 7.831], [7.016, 1.912, 6.218], [3.622, 9.763, 8.936], [6.17, 6.789, 7.878], [6.561, 10.396, 10.753], [5.922, 2.996, 6.74], [5.887, 7.631, 6.504], [7.692, 0.89, 10.201], [8.675, 8.676, 6.852], [0.681, 1.479, 11.747], [8.685, 10.321, 6.901], [2.284, 3.26, 10.865], [0.257, 4.085, 6.043], [2.465, 3.141, 6.667], [5.781, 3.653, 12.203], [2.119, 8.528, 7.186], [7.323, 1.287, 8.667], [10.026, 3.853, 7.497], [3.101, 0.407, 6.6], [5.366, 3.873, 5.48], [5.501, 5.118, 11.536], [0.922, 7.451, 7.249], [6.236, 8.679, 14.584], [4.182, 5.67, 12.252], [9.201, 5.213, 7.897], [9.735, 4.583, 12.553], [5.328, 5.226, 9.922], [3.167, 1.871, 7.348], [7.318, 8.254, 6.014], [9.396, 2.992, 21.924], [8.041, 9.996, 23.384], [2.79, 6.492, 23.394], [8.04, 6.492, 23.386], [9.408, 6.491, 21.917], [6.739, 4.74, 23.023], [9.408, 9.994, 21.916], [9.206, 6.475, 19.787], [10.088, 2.817, 16.124], [3.518, 7.718, 17.485], [1.494, 8.242, 23.024], [6.745, 8.243, 23.016], [1.098, 4.708, 17.821], [7.982, 1.256, 21.434], [5.591, 2.994, 23.452], [0.0, 2.901, 18.131], [7.602, 8.325, 19.263], [2.732, 4.735, 21.443], [4.97, 7.705, 14.897], [1.486, 1.244, 23.031], [1.478, 2.962, 19.524], [4.227, 1.558, 17.868], [6.675, 6.368, 19.259], [9.094, 4.743, 17.812], [5.29, 10.255, 17.492], [0.338, 2.992, 23.454], [5.261, 4.74, 21.639], [5.538, 3.231, 17.108], [2.615, 4.655, 19.299], [4.156, 6.493, 21.922], [0.012, 4.74, 21.641], [5.6, 6.498, 23.444], [2.668, 6.294, 15.124], [0.983, 8.429, 18.1], [2.744, 8.245, 21.44], [5.26, 1.246, 21.64], [4.144, 2.994, 21.931], [9.618, 10.046, 16.086], [2.856, 1.413, 19.289], [3.98, 6.528, 19.757], [5.601, 9.991, 23.446], [6.648, 3.247, 19.01], [5.271, 8.244, 21.628], [7.622, 7.88, 14.555], [6.739, 1.245, 23.023], [9.161, 3.03, 19.806], [4.155, 9.994, 21.924], [10.215, 10.039, 17.981], [2.782, 2.995, 23.412], [2.637, 8.073, 19.276], [7.983, 4.734, 21.435], [7.887, 4.77, 19.404], [0.349, 6.496, 23.448], [1.143, 0.93, 18.168], [2.79, 9.996, 23.396], [3.906, 3.043, 19.929], [0.012, 1.247, 21.64], [2.731, 1.256, 21.445], [5.114, 6.49, 17.924], [4.051, 4.616, 17.882], [1.487, 4.74, 23.03], [8.032, 2.994, 23.403], [3.588, 9.937, 19.57], [0.023, 8.243, 21.631], [6.359, 9.98, 15.582], [7.996, 8.245, 21.43], [7.603, 1.421, 19.289], [-0.022, 6.43, 18.163], [9.161, 9.867, 19.739], [0.348, 9.99, 23.447], [3.838, 10.109, 16.074], [8.915, 8.084, 17.722], [4.386, 0.923, 14.179], [1.566, 7.364, 12.569], [6.588, 10.18, 19.365], [8.151, 1.3, 15.596], [3.069, 7.186, 10.885], [10.092, 6.311, 15.979], [4.68, 2.93, 15.36], [7.396, 3.419, 16.001], [9.211, 8.155, 15.65], [0.568, 8.296, 14.658], [5.863, 5.37, 16.461], [4.504, 5.141, 14.595], [9.05, 1.309, 17.957], [2.804, 2.282, 13.321], [9.083, 4.405, 15.753], [6.59, 1.299, 17.332], [1.449, 6.43, 19.574], [0.92, 6.252, 14.364], [2.624, 9.53, 13.682], [3.146, 8.34, 15.515]]}, "notes_on_the_results": {"known_limit": "Where our DFT code holds a lanthanide's 4f shell in the core, it uses pslibrary's PAW files with an added f projector. That projector was set by agreement with VASP, so a repeat in VASP isn't wholly independent. "}, "run_times": ["melt and quench of 2 cells with the learned potential PET-MAD, 64 runs (164 atoms): 2,202 to 6,378 s each on 4 vCPUs (AMD EPYC, Intel Xeon).", "r²SCAN relaxation in our DFT code, 128 runs (164 atoms): 132 to 704 s each on 16 vCPUs (AMD EPYC, Intel Xeon).", "HSE06 single point in our DFT code, 4 runs (164 atoms): 435 to 778 s each on 16 vCPUs (AMD EPYC)."]}